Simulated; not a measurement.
{"formula": "SrYCuSe3", "space_group": "Cmcm", "property": "quasiparticle band gap", "method": {"name": "G₀W₀ from r²SCAN with the DFT code's correction for the incomplete basis, without phonons or spin–orbit coupling, but for the values that name the coupling", "program": "The DFT code, with the basis correction from", "known_error": "In our tests on 40 compounds of Cu, G₀W₀ from r²SCAN with the basis correction and the self-energy's diagonal alone missed 26 measured band gaps by 0.3 eV on average (by 14% in the median) and by 0.8 at worst, and was too wide in 6 and too narrow in 20. It lay from 0.19 eV below to 0.78 eV above the 14 measured optical gaps, which excitons can lower, and differed from them by 7% in the median. Spin–orbit coupling was included in those tests."}, "notes": ["For the gap with spin–orbit coupling, each band edge is moved as the coupling moves it in r²SCAN.", "Excitons absorb light below this gap: by some tens of meV in a covalent semiconductor, by up to several tenths of an eV in an oxide, and by 1 to 4 eV where molecular ions or separate groups, such as NO₂⁻ or VO₄³⁻, hold them.", "Coordinates of k are in the reciprocal axes of the conventional cell."], "values": {"band_gap_eV": 2.31, "gap_type": "indirect", "valence_top_at": "Γ", "conduction_bottom_at": "zone-boundary point k = (0, 1, 0)", "least_direct_gap_eV": 2.54, "least_direct_gap_at": "zone-boundary point k = (0, 1, 0)", "numerical_error_eV": 0.25, "quasiparticle_weight_at_valence_top": 0.74, "quasiparticle_weight_at_conduction_bottom": 0.79, "gap_between_the_same_states_in_r²SCAN_eV": 1.39, "gap_between_the_same_states_with_bare_exchange_eV": 8.8, "band_gap_with_spin_orbit_eV": 2.25, "least_direct_gap_with_spin_orbit_eV": 2.49}, "structure": {"cell": {"a": 4.088, "b": 13.546, "c": 10.622}, "sites": [["Sr", "4c", 0, 0.2487, 0.25], ["Y", "4a", 0, 0, 0], ["Cu", "4c", 0, 0.5284, 0.25], ["Se", "4c", 0, 0.9222, 0.25], ["Se", "8f", 0, 0.3616, 0.5677]], "relaxed_in": "r²SCAN", "starting_structure": "a calculated one, made by putting other elements into a structure from the Materials Project or the Crystallography Open Database and relaxing it with the learned potential PET-OMat"}, "ground_state": {"method": "r²SCAN", "program": "dft", "energy_above_hull_meV_per_atom": 0, "band_gap_eV": 1.37, "magnetic_order": "none"}, "notes_on_the_results": {"notes": ["On 48 k-points, with the screening and the empty bands cut off at 100 eV, G₀W₀'s gap is an unconverged 1.95 eV between the final edge states. Extrapolating the mesh, from 24 and 48 points, changes that by +0.01 eV. The DFT code's own correction for the incomplete basis, taken from two further runs on that finer mesh, one without it and one with it and with the program's own choice of bands and screening cutoff, changes it by +0.35 eV. The numerical error is about ±0.25 eV, mostly from the basis. The basis's share of that error isn't measured for this crystal, but is taken as 40% of the correction, and at least 0.25 eV.", "The compact d levels of Cu converge very slowly with the basis in GW, so where they form a band edge, the gap rests on the DFT code's correction for that basis, and may be off by a few tenths of an eV.", "As is usual, this G₀W₀ takes only the self-energy's diagonal, and linearises the quasiparticle equation. The weights Z are from the runs without the basis correction.", "The DFT code gives the quasiparticle levels and their correction for the basis, and our own scripts extrapolate them in k-points and interpolate them onto a denser mesh of k-points."]}, "run_times": {"this_property": ["G₀W₀@r²SCAN quasiparticle energies with their ground state, 2 runs (12 atoms, 756 bands, 100 eV screening cutoff): 42 s (24 k-points) and 88 s (48 k-points) on 16 vCPUs (Intel Xeon).", "r²SCAN single point with band energies (12 atoms, 48 k-points, bands at 10 k-points): 21 s on 4 vCPUs (Intel Xeon).", "G₀W₀@r²SCAN quasiparticle energies without the basis correction, with their ground state (12 atoms, 48 k-points, 756 bands, 100 eV screening cutoff): 2.7 min on 4 vCPUs (Intel Xeon).", "G₀W₀@r²SCAN quasiparticle energies with the basis correction, with their ground state (12 atoms, 48 k-points, 473 bands, 100 eV screening cutoff): 1.8 min on 4 vCPUs (Intel Xeon).", "r²SCAN+SOC single point with band energies (12 atoms, 48 k-points, with a search for the band edges over many further k-points): 29 s on 16 vCPUs (Intel Xeon).", "Together these used 62 vCPU-minutes."]}}